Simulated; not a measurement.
{"formula": "La8BiSb5", "space_group": "I-4", "property": "electric field gradients and quadrupole couplings", "method": {"name": "r²SCAN+rVV10", "program": "dft", "known_error": "In our tests on 74 crystals, none a known magnet or with a U, 83 quadrupole couplings lay typically 10% from the measured ones, but small ones can be far off, and in four salts with nearly degenerate d orbitals Fe's Mössbauer splittings were mostly 1.6 to 3 times too large."}, "notes": ["The gradients are for atoms at rest. Vzz is the tensor's principal value of largest size. A coupling is the size of eQVzz/h, for the isotope's tabulated quadrupole moment Q (Stone, IAEA, INDC(NDS)-0833, 2021, and for Bi arXiv:2503.19488). A site's number counts its element's sites in the structure's order. The gradients are calculated with harder PAW data than usual, which can change the gradients at elements other than Bi by about a tenth.", "Spin–orbit coupling is left out, which can move the gradients at and beside Bi and Sb. In our tests it moved some heavy elements' by next to nothing, and Bi's in Bi₂Se₃ by over half.", "The gradients are those of the magnetic state, whose order, uneven filling of the orbitals or slight distortion can give a site a gradient or an asymmetry that the structure's symmetry forbids. Where it makes a site's atoms differ, the largest is given. An NQR line leaves out the hyperfine field of that order, which would split it."], "caution": "The crystal's structure or ground state is in some doubt; see the notes after the results.", "values": {"sites": {"La1": {"Vzz_1e21_V_per_m2": -5.7, "asymmetry": 0.45, "isotope": "139La", "quadrupole_coupling_size_MHz": 28.4, "highest_NQR_line_MHz": 5.95}, "La2": {"Vzz_1e21_V_per_m2": -4.92, "asymmetry": 0.19, "isotope": "139La", "quadrupole_coupling_size_MHz": 24.5, "highest_NQR_line_MHz": 5.23}, "Bi": {"Vzz_1e21_V_per_m2": 12.8, "asymmetry": 0.0, "Vzz_axis": "along c", "isotope": "209Bi", "quadrupole_coupling_size_MHz": 131, "highest_NQR_line_MHz": 21.8}, "Sb1": {"Vzz_1e21_V_per_m2": 7.09, "asymmetry": 0.0, "isotope": "121Sb", "quadrupole_coupling_size_MHz": 93.1, "highest_NQR_line_MHz": 27.9}, "Sb2": {"Vzz_1e21_V_per_m2": 7.34, "asymmetry": 0.16, "isotope": "121Sb", "quadrupole_coupling_size_MHz": 96.3, "highest_NQR_line_MHz": 28.8}}}, "structure": {"cell": {"a": 9.709, "c": 9.69}, "sites": [["La", "8g", 0.0696, 0.326, 0.9439], ["La", "8g", 0.0719, 0.1809, 0.3059], ["Bi", "2a", 0, 0, 0], ["Sb", "2c", 0, 0.5, 0.25], ["Sb", "8g", 0.1268, 0.248, 0.6257]], "relaxed_in": "r²SCAN+rVV10", "starting_structure": "a calculated one from the Alexandria database"}, "ground_state": {"method": "r²SCAN+rVV10", "program": "dft", "energy_above_hull_meV_per_atom": 5, "magnetic_order": "ferromagnetic", "kind_of_order_is_decided_in_this_method": false}, "notes_on_the_results": {"notes": ["By Löwdin's projections, Bi's p orbital along the axis of Vzz holds 1.25 electrons, and the two across it 1.25 each on average. These counts move charge from anions to cations, so they compare only between sites with like neighbours, and to about 0.03 electron. In our tests an imbalance of under 0.2 electron followed the gradient poorly.", "At La1, La2, Sb1 and Sb2, a coarser mesh of k-points may change the gradient by up to a quarter, or by 0.04 × 10²¹ V/m² where it is small.", "The remaining notes are on the crystal's structure and ground state.", "The magnetic order is undecided, since the lowest states are too close to rank with confidence. DFT often gives a metal weak moments that the real one lacks, so this one's may not be real."]}, "run_times": {"this_property": ["r²SCAN+rVV10 single point with electric field gradients, 2 runs (14 atoms, spin-polarised, 800 eV cutoff): 4.2 min (192 k-points) and 12 min (500 k-points) on 16 vCPUs (AMD EPYC).", "r²SCAN+rVV10 single point (14 atoms, 192 k-points, spin-polarised): 2.1 min on 16 vCPUs (AMD EPYC).", "Together these used 4.8 vCPU-hours."]}}